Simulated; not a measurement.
{"material": "Pd5GaP", "space_group": "P4/mmm (123)", "method": "Plane-wave PAW DFT in our DFT code, on a perfect, fully ordered crystal, which may really be disordered, or stable only at another pressure or temperature. The main method, r²SCAN, relaxed it at 0 K within its space group, and searched its primitive cell for a lower electronic or magnetic state. Its Fermi surface is in r²SCAN, PBEsol, LAK (the meta-GGA of Lebeda, Aschebrock and Kümmel), HSE06 and r²SCAN with spin–orbit coupling, all from that structure and any moments, with no further search. Spin–orbit coupling is left out unless it's named. The interpolated bands were cut into sheets at a row of energies, for a thermal mean at 295 K, and Chambers's formula was summed over the electrons' semiclassical orbits on them, without magnetic breakdown. Except in any section on phonons, the scattering isn't calculated. Every state is assumed to have either the same mean free path λ or the same relaxation time, whose size then cancels from the weak-field Hall coefficient.", "definitions": "The Hall tensor R is that of E = (R B) × J, and is negative for electrons. Its mean is a third of its trace. The Hall density is 1/|eR|, from that mean, and counts the carriers only for a single round pocket. ρλ is the resistivity times an equal path, and its mean is that of the mean conductivity. The Hall mobility is the size of the mean R over the mean resistivity, so in an anisotropic metal it mixes directions. It's left out where the anisotropy is extreme, or puts it above the mobility for every choice of axes. The ballistic conductance is per area of the named plane. x lies along a, y in the plane of a and b, and z at right angles to both.", "tests": "Our tests, as shares of a Hall tensor's largest component (or of 0.5e-10 m³/C, if that is more), for assumed scattering: in the main method, finer meshes and sheets moved about 4,000 metals' tensors at 0 K by a median 0.3%, about one in 100 by over 10%, and the worst by 56%. Our own sum over the triangles stands in for the orbits where the usual sheets failed, where ρλ differs over tenfold between directions, or where the tensors at 0 and 295 K lie very far apart. In PBEsol, VASP with BoltzTraP2 repeated 131 cells of up to 8 atoms within a median 2.5% for equal paths and 5% for equal times, though a tenth were over about 20% off, and the worst 73%. The finer settings moved the mean transverse magnetoresistance at 100 T nm by a median 0.3% of itself and up to 20%, where it's over 0.001%. HSE06's k-mesh is twice as coarse as the others', and neither it nor the phonons' meshes were tested.", "lab_check": "Our Hall coefficients missed their lab check, which was fixed beforehand for equal paths. In 15 nonmagnetic compounds at room temperature, two of them silicides and none an aluminide, the main method's differed from the measured ones by a median 59%, with one sign wrong, and 5 of 14 elements' signs were wrong too. For equal times the compounds' differed by 57%, with no sign wrong. With the phonons' own scattering they differed by 39%, with no sign wrong, in the 14 that gave a value. Most of the measurements are of films or were read off figures, and three doubtful ones were left out. Other studies of three of our worst misses, which we looked for only afterwards, differ from those used by up to tenfold and lie nearer to ours, so these figures may overstate our errors up to twofold.", "series": ["Crystals in P4/mmm with 1 P, 1+4 Pd and 1 X in the primitive cell: Hall coefficients"], "doubts": ["Some of these results are doubtful; see the notes after them."], "with_the_phonons'_scattering": {"method": "The linearised Boltzmann equation was solved at 295 K, at each functional's own 0 K lattice and without spin–orbit coupling, with harmonic phonons and their couplings from density-functional perturbation theory. It leaves out thermal expansion, anharmonicity, defects and all other scattering. The mean free path is ρλ over the resistivity, averaged over three axes.", "no_result": {"r²SCAN": "Its harmonic phonons have imaginary modes, of up to 2.6i meV, beside which the scattering has no converged value."}}, "Hall_coefficient_at_295_K_for_assumed_scattering_1e-10_m3_C": {"r²SCAN": {"equal_mean_free_paths": {"field along a": -3.36, "field along c": -1.39, "mean": -2.7}, "equal_relaxation_times": {"field along a": 3.67, "field along c": 0.649, "mean": 2.66}}, "PBEsol": {"equal_mean_free_paths": {"field along a": -3.65, "field along c": -1.95, "mean": -3.08}, "equal_relaxation_times": {"field along a": 3.75, "field along c": 0.127, "mean": 2.54}}, "LAK": {"equal_mean_free_paths": {"field along a": -2.81, "field along c": -1.23, "mean": -2.28}, "equal_relaxation_times": {"field along a": 3.33, "field along c": 0.852, "mean": 2.5}}, "HSE06": {"equal_mean_free_paths": {"field along a": -2.71, "field along c": -2.54, "mean": -2.65}, "equal_relaxation_times": {"field along a": 3.76, "field along c": 0.385, "mean": 2.63}}, "r²SCAN with spin–orbit coupling": {"equal_mean_free_paths": {"field along a": -3.09, "field along c": -1.17, "mean": -2.45}, "equal_relaxation_times": {"field along a": 3.77, "field along c": 0.796, "mean": 2.78}}}, "its_mean_for_equal_paths": {"sign": "All 5 methods with a value have it negative, though they share that assumption.", "range_across_methods_1e-10_m3_C": 0.8, "as_percent_of_their_mean_size": 30.0, "equal_times_give_the_opposite_sign_in": ["r²SCAN", "PBEsol", "LAK", "HSE06", "r²SCAN with spin–orbit coupling"]}, "by_band_in_r²SCAN_for_equal_paths": {"about": "The bands near the Fermi level, upwards in energy, but for those with next to no part. Two that a screw axis sticks together on a face of the zone count as one.", "bands": [{"percent_of_the_conductivity": 48.4, "part_of_the_mean_Hall_coefficient_1e-10_m3_C": 7.83}, {"percent_of_the_conductivity": 51.5, "part_of_the_mean_Hall_coefficient_1e-10_m3_C": -10.2}, {"percent_of_the_conductivity": 0.1, "part_of_the_mean_Hall_coefficient_1e-10_m3_C": -0.357}]}, "magnetoresistance": {"about": "The rise of the resistivity in a field, in % and to no finer than 0.001, for equal paths. It depends only on the field times the path. A mean is over fields and currents along x, y and z. These values have no lab check.", "transverse_mean": {"r²SCAN": {"100 T nm": 0.84, "1000 T nm": 36.0}, "PBEsol": {"100 T nm": 0.84, "1000 T nm": 37.0}, "LAK": {"100 T nm": 0.86, "1000 T nm": 35.0}, "HSE06": {"100 T nm": 0.77, "1000 T nm": 34.0}, "r²SCAN with spin–orbit coupling": {"100 T nm": 0.81, "1000 T nm": 36.0}}, "longitudinal_mean": {"r²SCAN": {"100 T nm": 0.22, "1000 T nm": 8.5}, "PBEsol": {"100 T nm": 0.21, "1000 T nm": 8.4}, "LAK": {"100 T nm": 0.23, "1000 T nm": 8.6}, "HSE06": {"100 T nm": 0.21, "1000 T nm": 7.6}, "r²SCAN with spin–orbit coupling": {"100 T nm": 0.22, "1000 T nm": 8.6}}, "in_r²SCAN_at_100_T_nm": {"field along x": {"current along x": 0.29, "current along y": 1.1, "current along z": 0.76}, "field along y": {"current along x": 1.1, "current along y": 0.29, "current along z": 0.76}, "field along z": {"current along x": 0.7, "current along y": 0.7, "current along z": 0.085}}}, "Fermi_surface": {"r²SCAN": {"rho_lambda_1e-16_ohm_m2": {"along a": 43.2, "along c": 28.6, "mean": 36.9}, "mean_speed_1e5_m_s": 7.37, "ballistic_conductance_1e15_S_m2": {"(001)": 0.242, "(100)": 0.184, "(110)": 0.192, "(101)": 0.196, "(111)": 0.192}}, "PBEsol": {"rho_lambda_1e-16_ohm_m2": {"along a": 44.9, "along c": 28.6, "mean": 37.7}, "mean_speed_1e5_m_s": 7.09, "ballistic_conductance_1e15_S_m2": {"(001)": 0.24, "(100)": 0.178, "(110)": 0.185, "(101)": 0.192, "(111)": 0.187}}, "LAK": {"rho_lambda_1e-16_ohm_m2": {"along a": 41.2, "along c": 28.4, "mean": 35.8}, "mean_speed_1e5_m_s": 7.32, "ballistic_conductance_1e15_S_m2": {"(001)": 0.246, "(100)": 0.192, "(110)": 0.2, "(101)": 0.203, "(111)": 0.199}}, "HSE06": {"rho_lambda_1e-16_ohm_m2": {"along a": 44.1, "along c": 31.4, "mean": 38.8}, "mean_speed_1e5_m_s": 8.72, "ballistic_conductance_1e15_S_m2": {"(001)": 0.227, "(100)": 0.178, "(110)": 0.186, "(101)": 0.188, "(111)": 0.184}}, "r²SCAN with spin–orbit coupling": {"rho_lambda_1e-16_ohm_m2": {"along a": 42.9, "along c": 28.5, "mean": 36.7}, "mean_speed_1e5_m_s": 7.28, "ballistic_conductance_1e15_S_m2": {"(001)": 0.243, "(100)": 0.185, "(110)": 0.193, "(101)": 0.198, "(111)": 0.193}}}, "at_0_K": {"Hall_coefficient_1e-10_m3_C": {"r²SCAN": {"equal_mean_free_paths": {"field along a": -3.23, "field along c": -1.62, "mean": -2.69}, "equal_relaxation_times": {"field along a": 3.79, "field along c": 0.565, "mean": 2.71}}}, "largest_change_of_a_component_with_finer_meshes_and_sheets_in_r²SCAN": {"equal_mean_free_paths": {"1e-10_m3_C": 0.007, "percent_of_the_largest_component": 0.2}, "equal_relaxation_times": {"1e-10_m3_C": 0.011, "percent_of_the_largest_component": 0.3}}}, "copper_calculated_likewise": {"Hall_coefficient_at_295_K_1e-10_m3_C": {"with_the_phonons'_scattering": {"r²SCAN": -0.399, "PBEsol": -0.389, "RPBE": -0.477}, "equal_mean_free_paths": {"r²SCAN": -0.357, "PBEsol": -0.358, "LAK": -0.35, "HSE06": -0.375}, "equal_relaxation_times": {"r²SCAN": -0.452, "PBEsol": -0.453, "LAK": -0.444, "HSE06": -0.472}}, "transverse_magnetoresistance_at_100_T_nm_percent": {"r²SCAN": 0.027, "PBEsol": 0.027, "LAK": 0.027, "HSE06": 0.028}}, "structure_in_r²SCAN": {"conventional_cell": {"lengths_A": [3.8982, 3.8982, 6.7959], "angles_deg": [90.0, 90.0, 90.0]}, "primitive_vectors_A": [[3.8982, 0.0, 0.0], [0.0, 3.8982, 0.0], [0.0, 0.0, 6.7959]], "fractional_sites": [["Pd", 0.0, 0.0, 0.0], ["Pd", 0.0, 0.5, 0.2911], ["Pd", 0.5, 0.0, 0.2911], ["Pd", 0.0, 0.5, 0.7089], ["Pd", 0.5, 0.0, 0.7089], ["Ga", 0.5, 0.5, 0.0], ["P", 0.0, 0.0, 0.5]]}, "notes_on_the_results": {"doubts": ["Its lattice has imaginary harmonic phonons at 295 K in r²SCAN, of up to 2.6i meV. Whether the real crystal keeps this structure wasn't calculated. In r²SCAN the program warned that its phonons hadn't converged with their meshes.", "The mean Hall coefficient's sign depends on the scattering: r²SCAN's for equal paths is the opposite of that for equal times, and so may be wrong.", "In r²SCAN its bands' parts of the mean Hall coefficient for equal paths nearly cancel, so unequal scattering could change even its sign."]}, "run_times": ["r²SCAN relaxation of the crystal, with a search for lower electronic states, in our DFT code (7 atoms): 45 s on 32 vCPUs (AMD EPYC).", "r²SCAN Fermi sheets at 295 K, with their orbits in a magnetic field, in our DFT code (7 atoms): 21 s on 16 vCPUs (AMD EPYC 9R45).", "r²SCAN Fermi sheets at 0 K, with their orbits in a magnetic field, in our DFT code, 2 runs (7 atoms): 26 to 39 s each on 16 vCPUs (Intel Xeon).", "PBEsol Fermi sheets at 295 K, with their orbits in a magnetic field, in our DFT code (7 atoms): 23 s on 16 vCPUs (Intel Xeon).", "LAK Fermi sheets at 295 K, with their orbits in a magnetic field, in our DFT code (7 atoms): 29 s on 16 vCPUs (Intel Xeon).", "HSE06 Fermi sheets at 295 K, with their orbits in a magnetic field, in our DFT code (7 atoms): 83 s on 16 vCPUs (Intel Xeon).", "r²SCAN with spin–orbit coupling Fermi sheets at 295 K, with their orbits in a magnetic field, in our DFT code (7 atoms): 69 s on 16 vCPUs (Intel Xeon).", "r²SCAN phonons and their Hall coefficient, in our DFT code (7 atoms): 2,016 s on 32 vCPUs (Intel Xeon)."]}